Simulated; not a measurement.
{"formula": "La2Cu4InAl3", "space_group": "P-4m2", "property": "Bader charges", "method": {"name": "r²SCAN, with Bader's analysis of the density", "program": "our DFT code", "known_error": "In our tests on over 100 crystals, our DFT code's and VASP's mean charges of an element differed by 0.01 e in the median, and by about 0.3 e at most, in perchlorates, where our DFT code's match a calculation with all the electrons."}, "notes": ["Sites are numbered by element in the order of the structure's list, and are given only where an element's atoms differ by 0.05 e or more.", "A Bader charge is not an oxidation state: in a salt it's usually smaller, and in an alloy it also counts how the atoms share the space.", "Our own script averages the atoms' charges, and gives any maximum of the density on a bond between two like atoms of a non-metal or metalloid to those atoms.", "Electrons between the atoms, as in an electride, count as an atom's unless the density has a maximum there."], "structure": {"cell": {"a": 4.346, "c": 10.282}, "sites": [["La", "2g", 0, 0.5, 0.2379], ["Cu", "1a", 0, 0, 0], ["Cu", "1b", 0.5, 0.5, 0], ["Cu", "2g", 0, 0.5, 0.6422], ["In", "1c", 0.5, 0.5, 0.5], ["Al", "1d", 0, 0, 0.5], ["Al", "2g", 0, 0.5, 0.8826]], "relaxed_in": "r²SCAN", "starting_structure": "a calculated one from the Alexandria database"}, "values": {"mean_charges_e": {"La": 1.5, "Cu": -1.32, "In": -0.21, "Al": 0.83}, "charges_of_unlike_sites_e": {"Cu1": -1.36, "Cu2": -1.36, "Cu3": -1.28, "Al1": 0.62, "Al2": 0.93}, "mean_basin_volumes_Å3": {"La": 22.5, "Cu": 21.5, "In": 22.5, "Al": 13.6}}, "ground_state": {"method": "r²SCAN", "program": "our DFT code", "energy_above_hull_meV_per_atom": 68, "magnetic_order": "none"}, "run_times": {"this_property": ["Our DFT code, r²SCAN single point with Bader charges (10 atoms, 432 k-points): 46 s on 4 vCPUs (AMD EPYC)."]}}